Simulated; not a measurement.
{"formula": "EuFeO3", "space_group": "Pnma", "property": "Mössbauer parameters", "of": {"nucleus": "151Eu"}, "method": {"name": "r²SCAN", "program": "dft", "known_error": "In our tests its isomer shifts missed 26 measured ones by 1.3 mm/s on average, of a range of 14."}, "notes": ["The parameters are for atoms at rest. Velocities are for the γ ray of 21.54 keV. They are calculated without the U, on the structure and in the magnetic order that r²SCAN+U gave. The coupling is eQVzz, for the ground level's tabulated quadrupole moment Q of +903 mb (Stone, IAEA, INDC(NDS)-0833, 2021).", "The isomer shift is against EuF₃, from the density at the nucleus by a straight line that is fitted to the measured shifts of 26 sites. It spreads the shifts of Eu(II) about half as widely again as they are measured. For Eu(III) it has held only in oxides and a fluoride. Beside Cl and Br, r²SCAN left that ion partly divalent, and its shift 4 mm/s too low. We haven't compared this nucleus's calculated couplings with measured ones.", "Spin–orbit coupling is left out, which can move the gradients at and beside Eu. In our tests it moved some heavy elements' by next to nothing, and Bi's in Bi₂Se₃ by over half.", "The gradients are those of the magnetic state, whose order, uneven filling of the orbitals or slight distortion can give a site a gradient or an asymmetry that the structure's symmetry forbids.", "The remaining notes are on the crystal's structure and ground state.", "r²SCAN puts Eu's filled 4f levels too high, which narrows the gap of a compound of divalent Eu or closes it, and its volume can be 5% too small. It also binds trivalent Eu too weakly, by about 0.6 eV for each Eu atom beyond its usual error, in our test against measurement.", "Beside the open 4f shell of trivalent Ce, Eu or Yb, the gap in r²SCAN+U usually opens at the 4f levels, and was 4 to 8 times too narrow in our tests on five oxides.", "r²SCAN+U can choose the wrong magnetic order, or give one to a crystal that really has none."], "caution": "The crystal's structure or ground state is in some doubt; see the notes after the results.", "structure": {"cell": {"a": 5.565, "b": 7.716, "c": 5.412}, "sites": [["Eu", "4c", 0.0502, 0.25, 0.493], ["Fe", "4a", 0, 0, 0], ["O", "4c", 0.472, 0.25, 0.5895], ["O", "8d", 0.1944, 0.5448, 0.6938]], "relaxed_in": "r²SCAN+U (U = 2.5 eV on Fe)", "starting_structure": "a measured one from the Crystallography Open Database"}, "values": {"sites": {"Eu": {"isomer_shift_mm_per_s": -0.2, "quadrupole_coupling_mm_per_s": null}}}, "ground_state": {"method": "r²SCAN+U", "program": "dft", "energy_above_hull_meV_per_atom": 0, "magnetic_order": "ferrimagnetic"}, "notes_on_the_results": {"notes": ["At Eu the calculation gives a quadrupole coupling eQVzz of −17.94 mm/s, from Vzz = −14.3 at 57° to its shortest bond (to O) and η = 0.34, with Vzz in 10²¹ V/m².", "No quadrupole coupling is given as a value, since the f shell isn't half full, and this calculation can't be relied on for which of its orbitals are filled.", "No hyperfine field is given, since in our tests at Eu and Gd its contact part was 3 to 8 times the whole measured field.", "The remaining notes are on the crystal's structure and ground state.", "Its Eu has a moment of about 6 μB, which marks it as trivalent, or nearly so. The real trivalent ion has no moment in its ground state, since its orbital moment, which is left out here, cancels its spin. r²SCAN+U also puts its one empty majority-spin 4f level at or just above the Fermi level, which closes any real gap or makes it far too narrow.", "The electrons with a U may settle in several states, and this is the lowest that a search found in this cell."]}, "run_times": {"this_property": ["r²SCAN single point (20 atoms, 36 k-points, spin-polarised): 89 s on 4 vCPUs (AMD EPYC).", "r²SCAN single point (20 atoms, 378 k-points, spin-polarised): 2.6 min on 16 vCPUs (AMD EPYC).", "r²SCAN single point with electric field gradients, 2 runs (20 atoms, spin-polarised): 2.6 min (378 k-points) and 4.7 min (768 k-points) on 16 vCPUs (AMD EPYC).", "Together these used 2.7 vCPU-hours."]}}